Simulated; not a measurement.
{"formula": "Cu2ZnSiTe2Se2", "space_group": "C2", "property": "electronic permittivity and Born charges", "method": {"name": "HSE06 perturbation theory, with the ions held, on the structure from r²SCAN", "program": "dft", "known_error": "In our tests of HSE06 on 19 crystals without moments, the electronic permittivity was typically 2% from the measured one, and at worst 35% too low."}, "notes": ["Those differ slightly, which adds to the error of any difference between the runs, and can by itself fail a check.", "The indices and the reflectance, at normal incidence, hold well below the gap and above the vibrations, and the polarisability is by Clausius and Mossotti's relation. A single permittivity is a mean over directions, and the single index and the reflectance follow from the mean electronic permittivity. The principal indices are listed lowest first, and the birefringence is their spread.", "Tensors have x along a and y in the plane of a and b, and a Born tensor is that of the atom at its site's listed position, with a row for each direction of the field.", "The structure's stability wasn't tested in HSE06.", "The values leave out spin–orbit coupling.", "The remaining notes are on the crystal's structure and ground state.", "r²SCAN puts Cu's and Ag's filled d levels too high, so such a compound's gap is typically 0.6 to 1.1 eV too narrow, and can close."], "caution": "Some of these results are doubtful; see the notes after them.", "values": {"electronic_permittivity": 8.33, "refractive_index": 2.89, "principal_refractive_indices": [2.845, 2.864, 2.95], "birefringence": 0.105, "reflectance_below_the_gap": 0.236, "electronic_polarisability_Å3_per_formula_unit": 32.2, "electronic_permittivity_tensor": [[8.55, 0, 0.26], [0, 8.2, 0], [0.26, 0, 8.24]], "born_charges_e": [{"site": "Cu", "mean": 0.83, "tensor": [[0.85, 0, 0.06], [-0.14, 0.82, 0], [-0.01, -0.09, 0.82]]}, {"site": "Zn", "mean": 2.23, "tensor": [[1.86, 0, -0.39], [0, 2.52, 0], [-0.3, 0, 2.3]]}, {"site": "Si", "mean": 2.43, "tensor": [[2.4, 0, 0.03], [0, 2.46, 0], [-0.1, 0, 2.44]]}, {"site": "Te", "mean": -1.29, "tensor": [[-1.17, -0.38, 0.07], [-0.41, -1.33, 0.48], [0.15, 0.45, -1.37]]}, {"site": "Se", "mean": -1.87, "tensor": [[-1.81, -0.44, 0.05], [-0.43, -1.99, 0.55], [0.06, 0.48, -1.82]]}]}, "structure": {"cell": {"a": 12.779, "b": 5.76, "c": 5.737, "beta": 115.88}, "sites": [["Cu", "4c", 0.2498, 0, 0.2779], ["Zn", "2a", 0, 0.4869, 0], ["Si", "2b", 0, 0.0264, 0.5], ["Te", "4c", 0.1314, 0.7658, 0.8697], ["Se", "4c", 0.1234, 0.2446, 0.3836]], "relaxed_in": "r²SCAN", "starting_structure": "a calculated one from the Open Quantum Materials Database"}, "ground_state": {"method": "r²SCAN", "program": "dft", "energy_above_hull_meV_per_atom": 37, "magnetic_order": "none"}, "notes_on_the_results": {"notes": ["The field's k-mesh was a little too coarse. So HSE06's response is corrected by two thirds of the change that r²SCAN shows from that mesh to a converged one, since HSE06's electronic permittivity changed by about that share in our tests. Uncorrected, the mean electronic permittivity is 8.14.", "Where the gap without exact exchange is narrow or closed, as it is here, HSE06's electronic permittivity can be far off."]}, "run_times": {"this_property": ["HSE06 single point (8 atoms, 50 k-points): 25 s on 16 vCPUs (AMD EPYC).", "HSE06 DFPT permittivity and Born charges with their ground state (8 atoms, 50 k-points): 19 min on 16 vCPUs (AMD EPYC).", "HSE06 DFPT permittivity and Born charges with their ground state (8 atoms, 180 k-points): 41 min on 32 vCPUs (AMD EPYC).", "r²SCAN DFPT permittivity and Born charges with their ground state, 2 runs (8 atoms): 88 s (50 k-points) and 4.7 min (180 k-points) on 16 vCPUs (AMD EPYC).", "r²SCAN DFPT permittivity and Born charges with their ground state (8 atoms, 200 k-points, further k-points of its own for the field's response): 3.2 min on 16 vCPUs (AMD EPYC).", "Together these used 30 vCPU-hours."]}}